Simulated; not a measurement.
{"series": "A free film of monoclinic (P2₁/c) ZrO2 with (-111) faces, 5 layers of cations thick, at its crystal's own lattice, with both faces ended alike", "what_changes": "the ending", "about": "These values are gathered from the members' own records, and the series may have further members that aren't given here. A pair of members is compared in the methods that have both. The methods disagree on it if two put it in opposite orders, each by more than any stated margin, and it's otherwise too close to tell if one is within that margin. Signs are counted likewise. A percentage is null where the mean size is within the margin. Agreement between methods doesn't show that they're right.", "quantities": [{"quantity": "the film's gap, in eV", "methods_and_checks": [{"for": ["bare"], "about": "Single points, in VASP unless another code is named, on r²SCAN+rVV10 structures that the learned potential PET-MAD searched, at 0 K with static nuclei. One-shot HSE06 is HSE06's energy and levels on r²SCAN+rVV10's orbitals, without self-consistency. The crystals' ionisation energies in HSE06, one-shot or self-consistent, against 9 from photoemission on oxides and GaN: 7% off on average (our mark is 10%), and 3 are too large in size; the changes between them are 71% off (mark 50%), and 24 of 27 go the right way. This missed our marks. A search with twice the effort, from another seed, found a lower form, by over 0.02 J/m², in 0 of 40 bare films that keep their phase. The largest gain was 0.00 J/m², or 0% of their mean surface energy. The records give the forms so found, but a film with no such start may have missed as much. One-shot gaps are wider than self-consistent ones by 10% in TiO2, 32% in CeO2, and within 5% of them in our other compounds that had both."}, {"for": ["1 × (H2O taken up) on each face", "2 × (H2O taken up) on each face", "3 × (H2O taken up) on each face", "4 × (H2O taken up) on each face", "5 × (H2O taken up) on each face", "6 × (H2O taken up) on each face", "1 × (HF taken up) on each face", "4 × (HF taken up) on each face", "1 × (HCl taken up) on each face", "3 × (HCl taken up) on each face", "1 × (NH3 taken up) on each face", "3 × (NH3 taken up) on each face", "2 × (O replaced by NH) on each face", "4 × (O replaced by NH) on each face"], "about": "Single points, in VASP unless another code is named, on r²SCAN+rVV10 structures that the learned potential PET-MAD searched, at 0 K with static nuclei. One-shot HSE06 is HSE06's energy and levels on r²SCAN+rVV10's orbitals, without self-consistency. The crystals' ionisation energies in HSE06, one-shot or self-consistent, against 9 from photoemission on oxides and GaN: 7% off on average (our mark is 10%), and 3 are too large in size; the changes between them are 71% off (mark 50%), and 24 of 27 go the right way. This missed our marks. A search with twice the effort, from another seed, found a lower form, by over 0.02 J/m², in 3 of 34 films with an ending or moved ions that keep their phase. The largest gain was 0.09 J/m², or 8% of their mean surface energy. The records give the forms so found, but a film with no such start may have missed as much. With hydrogen on the faces, the levels depend on which of several nearly tied arrangements is lowest. In 33 of our first 94 watered films with several forms, those within 0.1 eV of each other differed by over 0.5 eV in the vacuum's step, and by up to 1.9 eV, or 30% of an ionisation energy. One-shot gaps are wider than self-consistent ones by 10% in TiO2, 32% in CeO2, and within 5% of them in our other compounds that had both."}, {"for": ["1 × (O replaced by 2 F) on each face", "2 × (O replaced by 2 F) on each face", "4 × (O replaced by 2 F) on each face", "1 × (O replaced by 2 Cl) on each face", "1 × (3 O replaced by 2 N) on each face", "1 × (O added as a peroxide) on each face", "4 × (O added as a peroxide) on each face"], "about": "Single points, in VASP unless another code is named, on r²SCAN+rVV10 structures that the learned potential PET-MAD searched, at 0 K with static nuclei. One-shot HSE06 is HSE06's energy and levels on r²SCAN+rVV10's orbitals, without self-consistency. The crystals' ionisation energies in HSE06, one-shot or self-consistent, against 9 from photoemission on oxides and GaN: 7% off on average (our mark is 10%), and 3 are too large in size; the changes between them are 71% off (mark 50%), and 24 of 27 go the right way. This missed our marks. A search with twice the effort, from another seed, found a lower form, by over 0.02 J/m², in 3 of 34 films with an ending or moved ions that keep their phase. The largest gain was 0.09 J/m², or 8% of their mean surface energy. The records give the forms so found, but a film with no such start may have missed as much. One-shot gaps are wider than self-consistent ones by 10% in TiO2, 32% in CeO2, and within 5% of them in our other compounds that had both."}], "members": [{"member": "bare", "r²SCAN+rVV10": 3.92, "one-shot HSE06": 5.11}, {"member": "1 × (H2O taken up) on each face", "r²SCAN+rVV10": 4.22, "one-shot HSE06": 5.39}, {"member": "2 × (H2O taken up) on each face", "r²SCAN+rVV10": 4.23, "one-shot HSE06": 5.4}, {"member": "3 × (H2O taken up) on each face", "r²SCAN+rVV10": 4.24, "one-shot HSE06": 5.41}, {"member": "4 × (H2O taken up) on each face", "note": "Some of its molecules are on no cation, and its levels depend on how those are turned, so they aren't compared."}, {"member": "5 × (H2O taken up) on each face", "note": "Some of its molecules are on no cation, and its levels depend on how those are turned, so they aren't compared."}, {"member": "6 × (H2O taken up) on each face", "note": "Some of its molecules are on no cation, and its levels depend on how those are turned, so they aren't compared."}, {"member": "1 × (HF taken up) on each face", "r²SCAN+rVV10": 4.29, "one-shot HSE06": 5.47}, {"member": "4 × (HF taken up) on each face", "r²SCAN+rVV10": 4.29, "one-shot HSE06": 5.46}, {"member": "1 × (HCl taken up) on each face", "r²SCAN+rVV10": 4.09, "one-shot HSE06": 5.23}, {"member": "3 × (HCl taken up) on each face", "r²SCAN+rVV10": 3.54, "one-shot HSE06": 4.64}, {"member": "1 × (NH3 taken up) on each face", "r²SCAN+rVV10": 4.1, "one-shot HSE06": 5.29}, {"member": "3 × (NH3 taken up) on each face", "r²SCAN+rVV10": 3.8, "one-shot HSE06": 4.47}, {"member": "1 × (O replaced by 2 F) on each face", "r²SCAN+rVV10": 4.28, "one-shot HSE06": 5.45}, {"member": "2 × (O replaced by 2 F) on each face", "r²SCAN+rVV10": 4.25, "one-shot HSE06": 5.43}, {"member": "4 × (O replaced by 2 F) on each face", "r²SCAN+rVV10": 4.28, "one-shot HSE06": 5.46}, {"member": "1 × (O replaced by 2 Cl) on each face", "r²SCAN+rVV10": 3.73, "one-shot HSE06": 4.86}, {"member": "2 × (O replaced by NH) on each face", "r²SCAN+rVV10": 3.79, "one-shot HSE06": 4.85}, {"member": "4 × (O replaced by NH) on each face", "r²SCAN+rVV10": 3.81, "one-shot HSE06": 4.72}, {"member": "1 × (3 O replaced by 2 N) on each face", "r²SCAN+rVV10": 3.79, "one-shot HSE06": 4.81}, {"member": "1 × (O added as a peroxide) on each face", "r²SCAN+rVV10": 4.14, "one-shot HSE06": 5.34}, {"member": "4 × (O added as a peroxide) on each face", "note": "A triplet of the film was tried, and didn't converge.", "r²SCAN+rVV10": 2.79, "one-shot HSE06": 4.15}], "agreement": {"margin": 0.05, "one-shot HSE06 against r²SCAN+rVV10": {"on_each_member's_sign": {"agree": 19, "disagree": 0}, "on_each_pair's_order": {"agree": 134, "disagree": 3, "too_close_to_tell": 34}, "mean_difference": 1.12, "mean_absolute_difference_as_percent_of_the_mean_size": 28.3, "mean_absolute_difference_in_changes_between_members_as_percent_of_their_mean_size": 34.8}}}, {"quantity": "the crystal's ionisation energy through the film's faces, as their mean, in eV", "methods_and_checks": [{"for": ["bare"], "about": "Single points, in VASP unless another code is named, on r²SCAN+rVV10 structures that the learned potential PET-MAD searched, at 0 K with static nuclei. One-shot HSE06 is HSE06's energy and levels on r²SCAN+rVV10's orbitals, without self-consistency. The crystals' ionisation energies in HSE06, one-shot or self-consistent, against 9 from photoemission on oxides and GaN: 7% off on average (our mark is 10%), and 3 are too large in size; the changes between them are 71% off (mark 50%), and 24 of 27 go the right way. This missed our marks. A search with twice the effort, from another seed, found a lower form, by over 0.02 J/m², in 0 of 40 bare films that keep their phase. The largest gain was 0.00 J/m², or 0% of their mean surface energy. The records give the forms so found, but a film with no such start may have missed as much. One-shot gaps are wider than self-consistent ones by 10% in TiO2, 32% in CeO2, and within 5% of them in our other compounds that had both."}, {"for": ["1 × (H2O taken up) on each face", "2 × (H2O taken up) on each face", "3 × (H2O taken up) on each face", "4 × (H2O taken up) on each face", "5 × (H2O taken up) on each face", "6 × (H2O taken up) on each face", "1 × (HF taken up) on each face", "4 × (HF taken up) on each face", "1 × (HCl taken up) on each face", "3 × (HCl taken up) on each face", "1 × (NH3 taken up) on each face", "3 × (NH3 taken up) on each face", "2 × (O replaced by NH) on each face", "4 × (O replaced by NH) on each face"], "about": "Single points, in VASP unless another code is named, on r²SCAN+rVV10 structures that the learned potential PET-MAD searched, at 0 K with static nuclei. One-shot HSE06 is HSE06's energy and levels on r²SCAN+rVV10's orbitals, without self-consistency. The crystals' ionisation energies in HSE06, one-shot or self-consistent, against 9 from photoemission on oxides and GaN: 7% off on average (our mark is 10%), and 3 are too large in size; the changes between them are 71% off (mark 50%), and 24 of 27 go the right way. This missed our marks. A search with twice the effort, from another seed, found a lower form, by over 0.02 J/m², in 3 of 34 films with an ending or moved ions that keep their phase. The largest gain was 0.09 J/m², or 8% of their mean surface energy. The records give the forms so found, but a film with no such start may have missed as much. With hydrogen on the faces, the levels depend on which of several nearly tied arrangements is lowest. In 33 of our first 94 watered films with several forms, those within 0.1 eV of each other differed by over 0.5 eV in the vacuum's step, and by up to 1.9 eV, or 30% of an ionisation energy. One-shot gaps are wider than self-consistent ones by 10% in TiO2, 32% in CeO2, and within 5% of them in our other compounds that had both."}, {"for": ["1 × (O replaced by 2 F) on each face", "2 × (O replaced by 2 F) on each face", "4 × (O replaced by 2 F) on each face", "1 × (O replaced by 2 Cl) on each face", "1 × (3 O replaced by 2 N) on each face", "1 × (O added as a peroxide) on each face", "4 × (O added as a peroxide) on each face"], "about": "Single points, in VASP unless another code is named, on r²SCAN+rVV10 structures that the learned potential PET-MAD searched, at 0 K with static nuclei. One-shot HSE06 is HSE06's energy and levels on r²SCAN+rVV10's orbitals, without self-consistency. The crystals' ionisation energies in HSE06, one-shot or self-consistent, against 9 from photoemission on oxides and GaN: 7% off on average (our mark is 10%), and 3 are too large in size; the changes between them are 71% off (mark 50%), and 24 of 27 go the right way. This missed our marks. A search with twice the effort, from another seed, found a lower form, by over 0.02 J/m², in 3 of 34 films with an ending or moved ions that keep their phase. The largest gain was 0.09 J/m², or 8% of their mean surface energy. The records give the forms so found, but a film with no such start may have missed as much. One-shot gaps are wider than self-consistent ones by 10% in TiO2, 32% in CeO2, and within 5% of them in our other compounds that had both."}], "members": [{"member": "bare", "r²SCAN+rVV10": 7.16, "one-shot HSE06": 7.89}, {"member": "1 × (H2O taken up) on each face", "r²SCAN+rVV10": 6.49, "one-shot HSE06": 7.22}, {"member": "2 × (H2O taken up) on each face", "r²SCAN+rVV10": 6.62, "one-shot HSE06": 7.35}, {"member": "3 × (H2O taken up) on each face", "r²SCAN+rVV10": 6.21, "one-shot HSE06": 6.94}, {"member": "4 × (H2O taken up) on each face", "note": "Some of its molecules are on no cation, and its levels depend on how those are turned, so they aren't compared."}, {"member": "5 × (H2O taken up) on each face", "note": "Some of its molecules are on no cation, and its levels depend on how those are turned, so they aren't compared."}, {"member": "6 × (H2O taken up) on each face", "note": "Some of its molecules are on no cation, and its levels depend on how those are turned, so they aren't compared."}, {"member": "1 × (HF taken up) on each face", "r²SCAN+rVV10": 6.75, "one-shot HSE06": 7.48}, {"member": "4 × (HF taken up) on each face", "r²SCAN+rVV10": 6.76, "one-shot HSE06": 7.49}, {"member": "1 × (HCl taken up) on each face", "r²SCAN+rVV10": 7.35, "one-shot HSE06": 8.08}, {"member": "3 × (HCl taken up) on each face", "r²SCAN+rVV10": 8.77, "one-shot HSE06": 9.5}, {"member": "1 × (NH3 taken up) on each face", "r²SCAN+rVV10": 5.68, "one-shot HSE06": 6.41}, {"member": "3 × (NH3 taken up) on each face", "r²SCAN+rVV10": 4.62, "one-shot HSE06": 5.35}, {"member": "1 × (O replaced by 2 F) on each face", "r²SCAN+rVV10": 7.34, "one-shot HSE06": 8.07}, {"member": "2 × (O replaced by 2 F) on each face", "r²SCAN+rVV10": 8.64, "one-shot HSE06": 9.37}, {"member": "4 × (O replaced by 2 F) on each face", "r²SCAN+rVV10": 9.52, "one-shot HSE06": 10.25}, {"member": "1 × (O replaced by 2 Cl) on each face", "r²SCAN+rVV10": 8.07, "one-shot HSE06": 8.8}, {"member": "2 × (O replaced by NH) on each face", "r²SCAN+rVV10": 6.06, "one-shot HSE06": 6.79}, {"member": "4 × (O replaced by NH) on each face", "r²SCAN+rVV10": 5.04, "one-shot HSE06": 5.77}, {"member": "1 × (3 O replaced by 2 N) on each face", "r²SCAN+rVV10": 6.26, "one-shot HSE06": 6.99}, {"member": "1 × (O added as a peroxide) on each face", "r²SCAN+rVV10": 7.37, "one-shot HSE06": 8.1}, {"member": "4 × (O added as a peroxide) on each face", "note": "A triplet of the film was tried, and didn't converge.", "r²SCAN+rVV10": 8.81, "one-shot HSE06": 9.54}], "agreement": {"margin": 0.05, "one-shot HSE06 against r²SCAN+rVV10": {"on_each_member's_sign": {"agree": 19, "disagree": 0}, "on_each_pair's_order": {"agree": 165, "disagree": 0, "too_close_to_tell": 6}, "mean_difference": 0.73, "mean_absolute_difference_as_percent_of_the_mean_size": 10.4, "mean_absolute_difference_in_changes_between_members_as_percent_of_their_mean_size": 0.0}}}, {"quantity": "the mean surface stress, in N/m", "methods_and_checks": [{"for": ["bare"], "about": "Single points, in VASP unless another code is named, on r²SCAN+rVV10 structures that the learned potential PET-MAD searched, at 0 K with static nuclei. One-shot HSE06 is HSE06's energy and levels on r²SCAN+rVV10's orbitals, without self-consistency. It hasn't been checked against measurements. A search with twice the effort, from another seed, found a lower form, by over 0.02 J/m², in 0 of 40 bare films that keep their phase. The largest gain was 0.00 J/m², or 0% of their mean surface energy. The records give the forms so found, but a film with no such start may have missed as much."}, {"for": ["1 × (H2O taken up) on each face", "2 × (H2O taken up) on each face", "3 × (H2O taken up) on each face", "4 × (H2O taken up) on each face", "5 × (H2O taken up) on each face", "6 × (H2O taken up) on each face", "1 × (HF taken up) on each face", "4 × (HF taken up) on each face", "1 × (HCl taken up) on each face", "3 × (HCl taken up) on each face", "1 × (NH3 taken up) on each face", "3 × (NH3 taken up) on each face", "1 × (O replaced by 2 F) on each face", "2 × (O replaced by 2 F) on each face", "4 × (O replaced by 2 F) on each face", "1 × (O replaced by 2 Cl) on each face", "2 × (O replaced by NH) on each face", "4 × (O replaced by NH) on each face", "1 × (3 O replaced by 2 N) on each face", "1 × (O added as a peroxide) on each face", "4 × (O added as a peroxide) on each face"], "about": "Single points, in VASP unless another code is named, on r²SCAN+rVV10 structures that the learned potential PET-MAD searched, at 0 K with static nuclei. One-shot HSE06 is HSE06's energy and levels on r²SCAN+rVV10's orbitals, without self-consistency. It hasn't been checked against measurements. A search with twice the effort, from another seed, found a lower form, by over 0.02 J/m², in 3 of 34 films with an ending or moved ions that keep their phase. The largest gain was 0.09 J/m², or 8% of their mean surface energy. The records give the forms so found, but a film with no such start may have missed as much."}], "members": [{"member": "bare", "r²SCAN+rVV10": 2.88}, {"member": "1 × (H2O taken up) on each face", "r²SCAN+rVV10": 2.79}, {"member": "2 × (H2O taken up) on each face", "r²SCAN+rVV10": 1.93}, {"member": "3 × (H2O taken up) on each face", "r²SCAN+rVV10": 1.12}, {"member": "4 × (H2O taken up) on each face", "note": "Some of its molecules are on no cation, and its levels depend on how those are turned, so they aren't compared.", "r²SCAN+rVV10": 1.31}, {"member": "5 × (H2O taken up) on each face", "note": "Some of its molecules are on no cation, and its levels depend on how those are turned, so they aren't compared.", "r²SCAN+rVV10": 0.94}, {"member": "6 × (H2O taken up) on each face", "note": "Some of its molecules are on no cation, and its levels depend on how those are turned, so they aren't compared.", "r²SCAN+rVV10": 1.36}, {"member": "1 × (HF taken up) on each face", "r²SCAN+rVV10": 3.05}, {"member": "4 × (HF taken up) on each face", "r²SCAN+rVV10": -0.47}, {"member": "1 × (HCl taken up) on each face", "r²SCAN+rVV10": 2.35}, {"member": "3 × (HCl taken up) on each face", "r²SCAN+rVV10": -2.65}, {"member": "1 × (NH3 taken up) on each face", "r²SCAN+rVV10": 3.09}, {"member": "3 × (NH3 taken up) on each face", "r²SCAN+rVV10": 0.63}, {"member": "1 × (O replaced by 2 F) on each face", "r²SCAN+rVV10": 3.06}, {"member": "2 × (O replaced by 2 F) on each face", "r²SCAN+rVV10": -0.16}, {"member": "4 × (O replaced by 2 F) on each face", "r²SCAN+rVV10": -0.86}, {"member": "1 × (O replaced by 2 Cl) on each face", "r²SCAN+rVV10": 1.16}, {"member": "2 × (O replaced by NH) on each face", "r²SCAN+rVV10": 2.67}, {"member": "4 × (O replaced by NH) on each face", "r²SCAN+rVV10": 1.56}, {"member": "1 × (3 O replaced by 2 N) on each face", "r²SCAN+rVV10": 2.69}, {"member": "1 × (O added as a peroxide) on each face", "r²SCAN+rVV10": 1.36}, {"member": "4 × (O added as a peroxide) on each face", "note": "A triplet of the film was tried, and didn't converge.", "r²SCAN+rVV10": -1.75}]}, {"quantity": "the mean surface energy of its two faces, against free H2O at 0 K, in J/m²", "methods_and_checks": ["Single points, in VASP unless another code is named, on r²SCAN+rVV10 structures that the learned potential PET-MAD searched, at 0 K with static nuclei. One-shot HSE06 is HSE06's energy and levels on r²SCAN+rVV10's orbitals, without self-consistency. r²SCAN+rVV10's adsorption energies of water, with no vibrations, against 10 heats measured on oxides' powders: 39% off on average (our mark is 25%), and 10 are too large in size; the changes between them are 59% off (mark 50%), and 26 of 33 go the right way. This missed our marks. r²SCAN+rVV10's adsorption energies of water and ammonia, with no vibrations, against 6 from thermal desorption off single faces of TiO2 and MgO: 24% off on average (our mark is 25%), and 5 are too large in size; the changes between them are 40% off (mark 50%), and 6 of 6 go the right way. This met our marks. r²SCAN+rVV10's surface energies with water, against 7 measured on powders: 62% off on average (our mark is 25%), and 0 are too large in size; the changes between them are 92% off (mark 50%), and 13 of 17 go the right way. This missed our marks. A search with twice the effort, from another seed, found a lower form, by over 0.02 J/m², in 3 of 34 films with an ending or moved ions that keep their phase. The largest gain was 0.09 J/m², or 8% of their mean surface energy. The records give the forms so found, but a film with no such start may have missed as much."], "members": [{"member": "1 × (H2O taken up) on each face", "r²SCAN+rVV10": 0.799, "r²SCAN": 0.639, "PBEsol": 0.608, "LDA": 0.676, "one-shot HSE06": 0.621}, {"member": "2 × (H2O taken up) on each face", "r²SCAN+rVV10": 0.323, "r²SCAN": 0.204, "PBEsol": 0.168, "LDA": 0.116, "one-shot HSE06": 0.22}, {"member": "3 × (H2O taken up) on each face", "r²SCAN+rVV10": -0.075, "r²SCAN": -0.14, "PBEsol": -0.19, "LDA": -0.382, "one-shot HSE06": -0.063}, {"member": "4 × (H2O taken up) on each face", "note": "Some of its molecules are on no cation, and its levels depend on how those are turned, so they aren't compared.", "r²SCAN+rVV10": -0.393, "r²SCAN": -0.417, "PBEsol": -0.496, "LDA": -0.803, "one-shot HSE06": -0.297}, {"member": "5 × (H2O taken up) on each face", "note": "Some of its molecules are on no cation, and its levels depend on how those are turned, so they aren't compared.", "r²SCAN+rVV10": -0.697, "r²SCAN": -0.684, "PBEsol": -0.823, "LDA": -1.263, "one-shot HSE06": -0.529}, {"member": "6 × (H2O taken up) on each face", "note": "Some of its molecules are on no cation, and its levels depend on how those are turned, so they aren't compared.", "r²SCAN+rVV10": -0.954, "r²SCAN": -0.896, "PBEsol": -1.019, "LDA": -1.568, "one-shot HSE06": -0.674}], "agreement": {"margin": 0.02, "all methods": {"on_each_member's_sign": {"agree": 6, "disagree": 0}, "on_each_pair's_order": {"agree": 15, "disagree": 0}}, "r²SCAN against r²SCAN+rVV10": {"on_each_member's_sign": {"agree": 6, "disagree": 0}, "on_each_pair's_order": {"agree": 15, "disagree": 0}, "mean_difference": -0.0495, "mean_absolute_difference_as_percent_of_the_mean_size": 13.5, "mean_absolute_difference_in_changes_between_members_as_percent_of_their_mean_size": 12.6}, "PBEsol against r²SCAN+rVV10": {"on_each_member's_sign": {"agree": 6, "disagree": 0}, "on_each_pair's_order": {"agree": 15, "disagree": 0}, "mean_difference": -0.126, "mean_absolute_difference_as_percent_of_the_mean_size": 23.3, "mean_absolute_difference_in_changes_between_members_as_percent_of_their_mean_size": 6.6}, "LDA against r²SCAN+rVV10": {"on_each_member's_sign": {"agree": 6, "disagree": 0}, "on_each_pair's_order": {"agree": 15, "disagree": 0}, "mean_difference": -0.371, "mean_absolute_difference_as_percent_of_the_mean_size": 68.7, "mean_absolute_difference_in_changes_between_members_as_percent_of_their_mean_size": 29.9}, "one-shot HSE06 against r²SCAN+rVV10": {"on_each_member's_sign": {"agree": 6, "disagree": 0}, "on_each_pair's_order": {"agree": 15, "disagree": 0}, "mean_difference": 0.0458, "mean_absolute_difference_as_percent_of_the_mean_size": 25.8, "mean_absolute_difference_in_changes_between_members_as_percent_of_their_mean_size": 26.2}}}, {"quantity": "the film's energy over the compound's usual crystal, against free H2O at 0 K, in meV per cation", "methods_and_checks": ["Single points, in VASP unless another code is named, on r²SCAN+rVV10 structures that the learned potential PET-MAD searched, at 0 K with static nuclei. One-shot HSE06 is HSE06's energy and levels on r²SCAN+rVV10's orbitals, without self-consistency. r²SCAN+rVV10's adsorption energies of water, with no vibrations, against 10 heats measured on oxides' powders: 39% off on average (our mark is 25%), and 10 are too large in size; the changes between them are 59% off (mark 50%), and 26 of 33 go the right way. This missed our marks. r²SCAN+rVV10's adsorption energies of water and ammonia, with no vibrations, against 6 from thermal desorption off single faces of TiO2 and MgO: 24% off on average (our mark is 25%), and 5 are too large in size; the changes between them are 40% off (mark 50%), and 6 of 6 go the right way. This met our marks. r²SCAN+rVV10's surface energies with water, against 7 measured on powders: 62% off on average (our mark is 25%), and 0 are too large in size; the changes between them are 92% off (mark 50%), and 13 of 17 go the right way. This missed our marks. A search with twice the effort, from another seed, found a lower form, by over 0.02 J/m², in 3 of 34 films with an ending or moved ions that keep their phase. The largest gain was 0.09 J/m², or 8% of their mean surface energy. The records give the forms so found, but a film with no such start may have missed as much."], "members": [{"member": "1 × (H2O taken up) on each face", "r²SCAN+rVV10": 221.4, "r²SCAN": 177.0, "PBEsol": 168.5, "LDA": 187.3, "one-shot HSE06": 172.0}, {"member": "2 × (H2O taken up) on each face", "r²SCAN+rVV10": 89.6, "r²SCAN": 56.6, "PBEsol": 46.6, "LDA": 32.1, "one-shot HSE06": 60.9}, {"member": "3 × (H2O taken up) on each face", "r²SCAN+rVV10": -20.7, "r²SCAN": -38.8, "PBEsol": -52.7, "LDA": -105.7, "one-shot HSE06": -17.5}, {"member": "4 × (H2O taken up) on each face", "note": "Some of its molecules are on no cation, and its levels depend on how those are turned, so they aren't compared.", "r²SCAN+rVV10": -108.8, "r²SCAN": -115.6, "PBEsol": -137.5, "LDA": -222.3, "one-shot HSE06": -82.4}, {"member": "5 × (H2O taken up) on each face", "note": "Some of its molecules are on no cation, and its levels depend on how those are turned, so they aren't compared.", "r²SCAN+rVV10": -193.1, "r²SCAN": -189.6, "PBEsol": -227.9, "LDA": -349.9, "one-shot HSE06": -146.7}, {"member": "6 × (H2O taken up) on each face", "note": "Some of its molecules are on no cation, and its levels depend on how those are turned, so they aren't compared.", "r²SCAN+rVV10": -264.3, "r²SCAN": -248.2, "PBEsol": -282.4, "LDA": -434.4, "one-shot HSE06": -186.6}], "agreement": {"margin": 3.0, "all methods": {"on_each_member's_sign": {"agree": 6, "disagree": 0}, "on_each_pair's_order": {"agree": 15, "disagree": 0}}, "r²SCAN against r²SCAN+rVV10": {"on_each_member's_sign": {"agree": 6, "disagree": 0}, "on_each_pair's_order": {"agree": 15, "disagree": 0}, "mean_difference": -13.8, "mean_absolute_difference_as_percent_of_the_mean_size": 13.6, "mean_absolute_difference_in_changes_between_members_as_percent_of_their_mean_size": 12.6}, "PBEsol against r²SCAN+rVV10": {"on_each_member's_sign": {"agree": 6, "disagree": 0}, "on_each_pair's_order": {"agree": 15, "disagree": 0}, "mean_difference": -34.9, "mean_absolute_difference_as_percent_of_the_mean_size": 23.3, "mean_absolute_difference_in_changes_between_members_as_percent_of_their_mean_size": 6.5}, "LDA against r²SCAN+rVV10": {"on_each_member's_sign": {"agree": 6, "disagree": 0}, "on_each_pair's_order": {"agree": 15, "disagree": 0}, "mean_difference": -103.0, "mean_absolute_difference_as_percent_of_the_mean_size": 68.7, "mean_absolute_difference_in_changes_between_members_as_percent_of_their_mean_size": 29.9}, "one-shot HSE06 against r²SCAN+rVV10": {"on_each_member's_sign": {"agree": 6, "disagree": 0}, "on_each_pair's_order": {"agree": 15, "disagree": 0}, "mean_difference": 12.6, "mean_absolute_difference_as_percent_of_the_mean_size": 25.8, "mean_absolute_difference_in_changes_between_members_as_percent_of_their_mean_size": 26.3}}}, {"quantity": "the energy of the change from the bare film, against free H2O at 0 K, in eV for each (H2O taken up)", "methods_and_checks": ["Single points, in VASP unless another code is named, on r²SCAN+rVV10 structures that the learned potential PET-MAD searched, at 0 K with static nuclei. One-shot HSE06 is HSE06's energy and levels on r²SCAN+rVV10's orbitals, without self-consistency. r²SCAN+rVV10's adsorption energies of water, with no vibrations, against 10 heats measured on oxides' powders: 39% off on average (our mark is 25%), and 10 are too large in size; the changes between them are 59% off (mark 50%), and 26 of 33 go the right way. This missed our marks. r²SCAN+rVV10's adsorption energies of water and ammonia, with no vibrations, against 6 from thermal desorption off single faces of TiO2 and MgO: 24% off on average (our mark is 25%), and 5 are too large in size; the changes between them are 40% off (mark 50%), and 6 of 6 go the right way. This met our marks. r²SCAN+rVV10's surface energies with water, against 7 measured on powders: 62% off on average (our mark is 25%), and 0 are too large in size; the changes between them are 92% off (mark 50%), and 13 of 17 go the right way. This missed our marks. A search with twice the effort, from another seed, found a lower form, by over 0.02 J/m², in 3 of 34 films with an ending or moved ions that keep their phase. The largest gain was 0.09 J/m², or 8% of their mean surface energy. The records give the forms so found, but a film with no such start may have missed as much."], "members": [{"member": "1 × (H2O taken up) on each face", "r²SCAN+rVV10": -1.56, "r²SCAN": -1.388, "PBEsol": -1.312, "LDA": -1.71, "one-shot HSE06": -1.17}, {"member": "2 × (H2O taken up) on each face", "r²SCAN+rVV10": -1.439, "r²SCAN": -1.296, "PBEsol": -1.266, "LDA": -1.631, "one-shot HSE06": -1.141}, {"member": "3 × (H2O taken up) on each face", "r²SCAN+rVV10": -1.327, "r²SCAN": -1.182, "PBEsol": -1.175, "LDA": -1.547, "one-shot HSE06": -1.022}, {"member": "4 × (H2O taken up) on each face", "note": "Some of its molecules are on no cation, and its levels depend on how those are turned, so they aren't compared.", "r²SCAN+rVV10": -1.216, "r²SCAN": -1.078, "PBEsol": -1.093, "LDA": -1.452, "one-shot HSE06": -0.929}, {"member": "5 × (H2O taken up) on each face", "note": "Some of its molecules are on no cation, and its levels depend on how those are turned, so they aren't compared.", "r²SCAN+rVV10": -1.141, "r²SCAN": -1.011, "PBEsol": -1.055, "LDA": -1.417, "one-shot HSE06": -0.871}, {"member": "6 × (H2O taken up) on each face", "note": "Some of its molecules are on no cation, and its levels depend on how those are turned, so they aren't compared.", "r²SCAN+rVV10": -1.07, "r²SCAN": -0.94, "PBEsol": -0.97, "LDA": -1.321, "one-shot HSE06": -0.793}], "agreement": {"margin": 0.03, "all methods": {"on_each_member's_sign": {"agree": 6, "disagree": 0}, "on_each_pair's_order": {"agree": 14, "disagree": 0, "too_close_to_tell": 1}}, "r²SCAN against r²SCAN+rVV10": {"on_each_member's_sign": {"agree": 6, "disagree": 0}, "on_each_pair's_order": {"agree": 15, "disagree": 0}, "mean_difference": 0.143, "mean_absolute_difference_as_percent_of_the_mean_size": 11.1, "mean_absolute_difference_in_changes_between_members_as_percent_of_their_mean_size": 7.5}, "PBEsol against r²SCAN+rVV10": {"on_each_member's_sign": {"agree": 6, "disagree": 0}, "on_each_pair's_order": {"agree": 15, "disagree": 0}, "mean_difference": 0.147, "mean_absolute_difference_as_percent_of_the_mean_size": 11.4, "mean_absolute_difference_in_changes_between_members_as_percent_of_their_mean_size": 30.6}, "LDA against r²SCAN+rVV10": {"on_each_member's_sign": {"agree": 6, "disagree": 0}, "on_each_pair's_order": {"agree": 15, "disagree": 0}, "mean_difference": -0.221, "mean_absolute_difference_as_percent_of_the_mean_size": 17.1, "mean_absolute_difference_in_changes_between_members_as_percent_of_their_mean_size": 23.8}, "one-shot HSE06 against r²SCAN+rVV10": {"on_each_member's_sign": {"agree": 6, "disagree": 0}, "on_each_pair's_order": {"agree": 14, "disagree": 0, "too_close_to_tell": 1}, "mean_difference": 0.304, "mean_absolute_difference_as_percent_of_the_mean_size": 23.6, "mean_absolute_difference_in_changes_between_members_as_percent_of_their_mean_size": 20.1}}}, {"quantity": "the mean surface energy of its two faces, against free HF at 0 K, in J/m²", "methods_and_checks": ["Single points, in VASP unless another code is named, on r²SCAN+rVV10 structures that the learned potential PET-MAD searched, at 0 K with static nuclei. One-shot HSE06 is HSE06's energy and levels on r²SCAN+rVV10's orbitals, without self-consistency. It hasn't been checked against measurements. A search with twice the effort, from another seed, found a lower form, by over 0.02 J/m², in 3 of 34 films with an ending or moved ions that keep their phase. The largest gain was 0.09 J/m², or 8% of their mean surface energy. The records give the forms so found, but a film with no such start may have missed as much."], "members": [{"member": "1 × (HF taken up) on each face", "r²SCAN+rVV10": 0.599, "r²SCAN": 0.432, "PBEsol": 0.437, "LDA": 0.522, "one-shot HSE06": 0.422}, {"member": "4 × (HF taken up) on each face", "r²SCAN+rVV10": -1.092, "r²SCAN": -1.146, "PBEsol": -1.032, "LDA": -1.339, "one-shot HSE06": -0.963}], "agreement": {"margin": 0.02, "all methods": {"on_each_member's_sign": {"agree": 2, "disagree": 0}, "on_each_pair's_order": {"agree": 1, "disagree": 0}}, "r²SCAN against r²SCAN+rVV10": {"on_each_member's_sign": {"agree": 2, "disagree": 0}, "on_each_pair's_order": {"agree": 1, "disagree": 0}, "mean_difference": -0.11, "mean_absolute_difference_as_percent_of_the_mean_size": 13.1, "mean_absolute_difference_in_changes_between_members_as_percent_of_their_mean_size": 6.7}, "PBEsol against r²SCAN+rVV10": {"on_each_member's_sign": {"agree": 2, "disagree": 0}, "on_each_pair's_order": {"agree": 1, "disagree": 0}, "mean_difference": -0.051, "mean_absolute_difference_as_percent_of_the_mean_size": 13.1, "mean_absolute_difference_in_changes_between_members_as_percent_of_their_mean_size": 13.1}, "LDA against r²SCAN+rVV10": {"on_each_member's_sign": {"agree": 2, "disagree": 0}, "on_each_pair's_order": {"agree": 1, "disagree": 0}, "mean_difference": -0.162, "mean_absolute_difference_as_percent_of_the_mean_size": 19.2, "mean_absolute_difference_in_changes_between_members_as_percent_of_their_mean_size": 10.1}, "one-shot HSE06 against r²SCAN+rVV10": {"on_each_member's_sign": {"agree": 2, "disagree": 0}, "on_each_pair's_order": {"agree": 1, "disagree": 0}, "mean_difference": -0.024, "mean_absolute_difference_as_percent_of_the_mean_size": 18.1, "mean_absolute_difference_in_changes_between_members_as_percent_of_their_mean_size": 18.1}}}, {"quantity": "the film's energy over the compound's usual crystal, against free HF at 0 K, in meV per cation", "methods_and_checks": ["Single points, in VASP unless another code is named, on r²SCAN+rVV10 structures that the learned potential PET-MAD searched, at 0 K with static nuclei. One-shot HSE06 is HSE06's energy and levels on r²SCAN+rVV10's orbitals, without self-consistency. It hasn't been checked against measurements. A search with twice the effort, from another seed, found a lower form, by over 0.02 J/m², in 3 of 34 films with an ending or moved ions that keep their phase. The largest gain was 0.09 J/m², or 8% of their mean surface energy. The records give the forms so found, but a film with no such start may have missed as much."], "members": [{"member": "1 × (HF taken up) on each face", "r²SCAN+rVV10": 165.8, "r²SCAN": 119.6, "PBEsol": 121.0, "LDA": 144.5, "one-shot HSE06": 116.9}, {"member": "4 × (HF taken up) on each face", "r²SCAN+rVV10": -302.5, "r²SCAN": -317.5, "PBEsol": -285.9, "LDA": -371.0, "one-shot HSE06": -266.7}], "agreement": {"margin": 3.0, "all methods": {"on_each_member's_sign": {"agree": 2, "disagree": 0}, "on_each_pair's_order": {"agree": 1, "disagree": 0}}, "r²SCAN against r²SCAN+rVV10": {"on_each_member's_sign": {"agree": 2, "disagree": 0}, "on_each_pair's_order": {"agree": 1, "disagree": 0}, "mean_difference": -30.6, "mean_absolute_difference_as_percent_of_the_mean_size": 13.1, "mean_absolute_difference_in_changes_between_members_as_percent_of_their_mean_size": 6.7}, "PBEsol against r²SCAN+rVV10": {"on_each_member's_sign": {"agree": 2, "disagree": 0}, "on_each_pair's_order": {"agree": 1, "disagree": 0}, "mean_difference": -14.1, "mean_absolute_difference_as_percent_of_the_mean_size": 13.1, "mean_absolute_difference_in_changes_between_members_as_percent_of_their_mean_size": 13.1}, "LDA against r²SCAN+rVV10": {"on_each_member's_sign": {"agree": 2, "disagree": 0}, "on_each_pair's_order": {"agree": 1, "disagree": 0}, "mean_difference": -44.9, "mean_absolute_difference_as_percent_of_the_mean_size": 19.2, "mean_absolute_difference_in_changes_between_members_as_percent_of_their_mean_size": 10.1}, "one-shot HSE06 against r²SCAN+rVV10": {"on_each_member's_sign": {"agree": 2, "disagree": 0}, "on_each_pair's_order": {"agree": 1, "disagree": 0}, "mean_difference": -6.55, "mean_absolute_difference_as_percent_of_the_mean_size": 18.1, "mean_absolute_difference_in_changes_between_members_as_percent_of_their_mean_size": 18.1}}}, {"quantity": "the energy of the change from the bare film, against free HF at 0 K, in eV for each (HF taken up)", "methods_and_checks": ["Single points, in VASP unless another code is named, on r²SCAN+rVV10 structures that the learned potential PET-MAD searched, at 0 K with static nuclei. One-shot HSE06 is HSE06's energy and levels on r²SCAN+rVV10's orbitals, without self-consistency. It hasn't been checked against measurements. A search with twice the effort, from another seed, found a lower form, by over 0.02 J/m², in 3 of 34 films with an ending or moved ions that keep their phase. The largest gain was 0.09 J/m², or 8% of their mean surface energy. The records give the forms so found, but a film with no such start may have missed as much."], "members": [{"member": "1 × (HF taken up) on each face", "r²SCAN+rVV10": -2.116, "r²SCAN": -1.962, "PBEsol": -1.788, "LDA": -2.138, "one-shot HSE06": -1.722}, {"member": "4 × (HF taken up) on each face", "r²SCAN+rVV10": -1.7, "r²SCAN": -1.583, "PBEsol": -1.464, "LDA": -1.823, "one-shot HSE06": -1.389}], "agreement": {"margin": 0.03, "all methods": {"on_each_member's_sign": {"agree": 2, "disagree": 0}, "on_each_pair's_order": {"agree": 1, "disagree": 0}}, "r²SCAN against r²SCAN+rVV10": {"on_each_member's_sign": {"agree": 2, "disagree": 0}, "on_each_pair's_order": {"agree": 1, "disagree": 0}, "mean_difference": 0.136, "mean_absolute_difference_as_percent_of_the_mean_size": 7.1, "mean_absolute_difference_in_changes_between_members_as_percent_of_their_mean_size": 8.9}, "PBEsol against r²SCAN+rVV10": {"on_each_member's_sign": {"agree": 2, "disagree": 0}, "on_each_pair's_order": {"agree": 1, "disagree": 0}, "mean_difference": 0.282, "mean_absolute_difference_as_percent_of_the_mean_size": 14.8, "mean_absolute_difference_in_changes_between_members_as_percent_of_their_mean_size": 22.1}, "LDA against r²SCAN+rVV10": {"on_each_member's_sign": {"agree": 2, "disagree": 0}, "on_each_pair's_order": {"agree": 1, "disagree": 0}, "mean_difference": -0.0725, "mean_absolute_difference_as_percent_of_the_mean_size": 3.8, "mean_absolute_difference_in_changes_between_members_as_percent_of_their_mean_size": 24.3}, "one-shot HSE06 against r²SCAN+rVV10": {"on_each_member's_sign": {"agree": 2, "disagree": 0}, "on_each_pair's_order": {"agree": 1, "disagree": 0}, "mean_difference": 0.353, "mean_absolute_difference_as_percent_of_the_mean_size": 18.5, "mean_absolute_difference_in_changes_between_members_as_percent_of_their_mean_size": 20.0}}}, {"quantity": "the mean surface energy of its two faces, against free HCl at 0 K, in J/m²", "methods_and_checks": ["Single points, in VASP unless another code is named, on r²SCAN+rVV10 structures that the learned potential PET-MAD searched, at 0 K with static nuclei. One-shot HSE06 is HSE06's energy and levels on r²SCAN+rVV10's orbitals, without self-consistency. It hasn't been checked against measurements. A search with twice the effort, from another seed, found a lower form, by over 0.02 J/m², in 3 of 34 films with an ending or moved ions that keep their phase. The largest gain was 0.09 J/m², or 8% of their mean surface energy. The records give the forms so found, but a film with no such start may have missed as much."], "members": [{"member": "1 × (HCl taken up) on each face", "r²SCAN+rVV10": 0.584, "r²SCAN": 0.442, "PBEsol": 0.423, "LDA": 0.499, "one-shot HSE06": 0.407}, {"member": "3 × (HCl taken up) on each face", "r²SCAN+rVV10": -0.269, "r²SCAN": -0.28, "PBEsol": -0.344, "LDA": -0.557, "one-shot HSE06": -0.251}], "agreement": {"margin": 0.02, "all methods": {"on_each_member's_sign": {"agree": 2, "disagree": 0}, "on_each_pair's_order": {"agree": 1, "disagree": 0}}, "r²SCAN against r²SCAN+rVV10": {"on_each_member's_sign": {"agree": 2, "disagree": 0}, "on_each_pair's_order": {"agree": 1, "disagree": 0}, "mean_difference": -0.0765, "mean_absolute_difference_as_percent_of_the_mean_size": 17.9, "mean_absolute_difference_in_changes_between_members_as_percent_of_their_mean_size": 15.4}, "PBEsol against r²SCAN+rVV10": {"on_each_member's_sign": {"agree": 2, "disagree": 0}, "on_each_pair's_order": {"agree": 1, "disagree": 0}, "mean_difference": -0.118, "mean_absolute_difference_as_percent_of_the_mean_size": 27.7, "mean_absolute_difference_in_changes_between_members_as_percent_of_their_mean_size": 10.1}, "LDA against r²SCAN+rVV10": {"on_each_member's_sign": {"agree": 2, "disagree": 0}, "on_each_pair's_order": {"agree": 1, "disagree": 0}, "mean_difference": -0.186, "mean_absolute_difference_as_percent_of_the_mean_size": 43.7, "mean_absolute_difference_in_changes_between_members_as_percent_of_their_mean_size": 23.8}, "one-shot HSE06 against r²SCAN+rVV10": {"on_each_member's_sign": {"agree": 2, "disagree": 0}, "on_each_pair's_order": {"agree": 1, "disagree": 0}, "mean_difference": -0.0795, "mean_absolute_difference_as_percent_of_the_mean_size": 22.9, "mean_absolute_difference_in_changes_between_members_as_percent_of_their_mean_size": 22.9}}}, {"quantity": "the film's energy over the compound's usual crystal, against free HCl at 0 K, in meV per cation", "methods_and_checks": ["Single points, in VASP unless another code is named, on r²SCAN+rVV10 structures that the learned potential PET-MAD searched, at 0 K with static nuclei. One-shot HSE06 is HSE06's energy and levels on r²SCAN+rVV10's orbitals, without self-consistency. It hasn't been checked against measurements. A search with twice the effort, from another seed, found a lower form, by over 0.02 J/m², in 3 of 34 films with an ending or moved ions that keep their phase. The largest gain was 0.09 J/m², or 8% of their mean surface energy. The records give the forms so found, but a film with no such start may have missed as much."], "members": [{"member": "1 × (HCl taken up) on each face", "r²SCAN+rVV10": 161.8, "r²SCAN": 122.5, "PBEsol": 117.1, "LDA": 138.1, "one-shot HSE06": 112.8}, {"member": "3 × (HCl taken up) on each face", "r²SCAN+rVV10": -74.5, "r²SCAN": -77.5, "PBEsol": -95.4, "LDA": -154.2, "one-shot HSE06": -69.5}], "agreement": {"margin": 3.0, "all methods": {"on_each_member's_sign": {"agree": 2, "disagree": 0}, "on_each_pair's_order": {"agree": 1, "disagree": 0}}, "r²SCAN against r²SCAN+rVV10": {"on_each_member's_sign": {"agree": 2, "disagree": 0}, "on_each_pair's_order": {"agree": 1, "disagree": 0}, "mean_difference": -21.2, "mean_absolute_difference_as_percent_of_the_mean_size": 17.9, "mean_absolute_difference_in_changes_between_members_as_percent_of_their_mean_size": 15.4}, "PBEsol against r²SCAN+rVV10": {"on_each_member's_sign": {"agree": 2, "disagree": 0}, "on_each_pair's_order": {"agree": 1, "disagree": 0}, "mean_difference": -32.8, "mean_absolute_difference_as_percent_of_the_mean_size": 27.8, "mean_absolute_difference_in_changes_between_members_as_percent_of_their_mean_size": 10.1}, "LDA against r²SCAN+rVV10": {"on_each_member's_sign": {"agree": 2, "disagree": 0}, "on_each_pair's_order": {"agree": 1, "disagree": 0}, "mean_difference": -51.7, "mean_absolute_difference_as_percent_of_the_mean_size": 43.8, "mean_absolute_difference_in_changes_between_members_as_percent_of_their_mean_size": 23.7}, "one-shot HSE06 against r²SCAN+rVV10": {"on_each_member's_sign": {"agree": 2, "disagree": 0}, "on_each_pair's_order": {"agree": 1, "disagree": 0}, "mean_difference": -22.0, "mean_absolute_difference_as_percent_of_the_mean_size": 22.9, "mean_absolute_difference_in_changes_between_members_as_percent_of_their_mean_size": 22.9}}}, {"quantity": "the energy of the change from the bare film, against free HCl at 0 K, in eV for each (HCl taken up)", "methods_and_checks": ["Single points, in VASP unless another code is named, on r²SCAN+rVV10 structures that the learned potential PET-MAD searched, at 0 K with static nuclei. One-shot HSE06 is HSE06's energy and levels on r²SCAN+rVV10's orbitals, without self-consistency. It hasn't been checked against measurements. A search with twice the effort, from another seed, found a lower form, by over 0.02 J/m², in 3 of 34 films with an ending or moved ions that keep their phase. The largest gain was 0.09 J/m², or 8% of their mean surface energy. The records give the forms so found, but a film with no such start may have missed as much."], "members": [{"member": "1 × (HCl taken up) on each face", "r²SCAN+rVV10": -2.156, "r²SCAN": -1.933, "PBEsol": -1.826, "LDA": -2.202, "one-shot HSE06": -1.763}, {"member": "3 × (HCl taken up) on each face", "r²SCAN+rVV10": -1.506, "r²SCAN": -1.311, "PBEsol": -1.317, "LDA": -1.709, "one-shot HSE06": -1.195}], "agreement": {"margin": 0.03, "all methods": {"on_each_member's_sign": {"agree": 2, "disagree": 0}, "on_each_pair's_order": {"agree": 1, "disagree": 0}}, "r²SCAN against r²SCAN+rVV10": {"on_each_member's_sign": {"agree": 2, "disagree": 0}, "on_each_pair's_order": {"agree": 1, "disagree": 0}, "mean_difference": 0.209, "mean_absolute_difference_as_percent_of_the_mean_size": 11.4, "mean_absolute_difference_in_changes_between_members_as_percent_of_their_mean_size": 4.3}, "PBEsol against r²SCAN+rVV10": {"on_each_member's_sign": {"agree": 2, "disagree": 0}, "on_each_pair's_order": {"agree": 1, "disagree": 0}, "mean_difference": 0.26, "mean_absolute_difference_as_percent_of_the_mean_size": 14.2, "mean_absolute_difference_in_changes_between_members_as_percent_of_their_mean_size": 21.7}, "LDA against r²SCAN+rVV10": {"on_each_member's_sign": {"agree": 2, "disagree": 0}, "on_each_pair's_order": {"agree": 1, "disagree": 0}, "mean_difference": -0.124, "mean_absolute_difference_as_percent_of_the_mean_size": 6.8, "mean_absolute_difference_in_changes_between_members_as_percent_of_their_mean_size": 24.2}, "one-shot HSE06 against r²SCAN+rVV10": {"on_each_member's_sign": {"agree": 2, "disagree": 0}, "on_each_pair's_order": {"agree": 1, "disagree": 0}, "mean_difference": 0.352, "mean_absolute_difference_as_percent_of_the_mean_size": 19.2, "mean_absolute_difference_in_changes_between_members_as_percent_of_their_mean_size": 12.6}}}, {"quantity": "the mean surface energy of its two faces, against free NH3 at 0 K, in J/m²", "methods_and_checks": ["Single points, in VASP unless another code is named, on r²SCAN+rVV10 structures that the learned potential PET-MAD searched, at 0 K with static nuclei. One-shot HSE06 is HSE06's energy and levels on r²SCAN+rVV10's orbitals, without self-consistency. r²SCAN+rVV10's adsorption energies of water, with no vibrations, against 10 heats measured on oxides' powders: 39% off on average (our mark is 25%), and 10 are too large in size; the changes between them are 59% off (mark 50%), and 26 of 33 go the right way. This missed our marks. r²SCAN+rVV10's adsorption energies of water and ammonia, with no vibrations, against 6 from thermal desorption off single faces of TiO2 and MgO: 24% off on average (our mark is 25%), and 5 are too large in size; the changes between them are 40% off (mark 50%), and 6 of 6 go the right way. This met our marks. r²SCAN+rVV10's surface energies with water, against 7 measured on powders: 62% off on average (our mark is 25%), and 0 are too large in size; the changes between them are 92% off (mark 50%), and 13 of 17 go the right way. This missed our marks. A search with twice the effort, from another seed, found a lower form, by over 0.02 J/m², in 3 of 34 films with an ending or moved ions that keep their phase. The largest gain was 0.09 J/m², or 8% of their mean surface energy. The records give the forms so found, but a film with no such start may have missed as much."], "members": [{"member": "1 × (NH3 taken up) on each face", "r²SCAN+rVV10": 0.902, "r²SCAN": 0.738, "PBEsol": 0.68, "LDA": 0.779, "one-shot HSE06": 0.698}, {"member": "3 × (NH3 taken up) on each face", "r²SCAN+rVV10": 0.276, "r²SCAN": 0.237, "PBEsol": 0.173, "LDA": -0.001, "one-shot HSE06": 0.285}], "agreement": {"margin": 0.02, "all methods": {"on_each_member's_sign": {"agree": 1, "disagree": 0, "too_close_to_tell": 1}, "on_each_pair's_order": {"agree": 1, "disagree": 0}}, "r²SCAN against r²SCAN+rVV10": {"on_each_member's_sign": {"agree": 2, "disagree": 0}, "on_each_pair's_order": {"agree": 1, "disagree": 0}, "mean_difference": -0.102, "mean_absolute_difference_as_percent_of_the_mean_size": 17.2, "mean_absolute_difference_in_changes_between_members_as_percent_of_their_mean_size": 20.0}, "PBEsol against r²SCAN+rVV10": {"on_each_member's_sign": {"agree": 2, "disagree": 0}, "on_each_pair's_order": {"agree": 1, "disagree": 0}, "mean_difference": -0.163, "mean_absolute_difference_as_percent_of_the_mean_size": 27.6, "mean_absolute_difference_in_changes_between_members_as_percent_of_their_mean_size": 19.0}, "LDA against r²SCAN+rVV10": {"on_each_member's_sign": {"agree": 1, "disagree": 0, "too_close_to_tell": 1}, "on_each_pair's_order": {"agree": 1, "disagree": 0}, "mean_difference": -0.2, "mean_absolute_difference_as_percent_of_the_mean_size": 34.0, "mean_absolute_difference_in_changes_between_members_as_percent_of_their_mean_size": 24.6}, "one-shot HSE06 against r²SCAN+rVV10": {"on_each_member's_sign": {"agree": 2, "disagree": 0}, "on_each_pair's_order": {"agree": 1, "disagree": 0}, "mean_difference": -0.0975, "mean_absolute_difference_as_percent_of_the_mean_size": 18.1, "mean_absolute_difference_in_changes_between_members_as_percent_of_their_mean_size": 34.0}}}, {"quantity": "the film's energy over the compound's usual crystal, against free NH3 at 0 K, in meV per cation", "methods_and_checks": ["Single points, in VASP unless another code is named, on r²SCAN+rVV10 structures that the learned potential PET-MAD searched, at 0 K with static nuclei. One-shot HSE06 is HSE06's energy and levels on r²SCAN+rVV10's orbitals, without self-consistency. r²SCAN+rVV10's adsorption energies of water, with no vibrations, against 10 heats measured on oxides' powders: 39% off on average (our mark is 25%), and 10 are too large in size; the changes between them are 59% off (mark 50%), and 26 of 33 go the right way. This missed our marks. r²SCAN+rVV10's adsorption energies of water and ammonia, with no vibrations, against 6 from thermal desorption off single faces of TiO2 and MgO: 24% off on average (our mark is 25%), and 5 are too large in size; the changes between them are 40% off (mark 50%), and 6 of 6 go the right way. This met our marks. r²SCAN+rVV10's surface energies with water, against 7 measured on powders: 62% off on average (our mark is 25%), and 0 are too large in size; the changes between them are 92% off (mark 50%), and 13 of 17 go the right way. This missed our marks. A search with twice the effort, from another seed, found a lower form, by over 0.02 J/m², in 3 of 34 films with an ending or moved ions that keep their phase. The largest gain was 0.09 J/m², or 8% of their mean surface energy. The records give the forms so found, but a film with no such start may have missed as much."], "members": [{"member": "1 × (NH3 taken up) on each face", "r²SCAN+rVV10": 249.8, "r²SCAN": 204.3, "PBEsol": 188.5, "LDA": 215.7, "one-shot HSE06": 193.5}, {"member": "3 × (NH3 taken up) on each face", "r²SCAN+rVV10": 76.6, "r²SCAN": 65.8, "PBEsol": 48.0, "LDA": -0.1, "one-shot HSE06": 78.8}], "agreement": {"margin": 3.0, "all methods": {"on_each_member's_sign": {"agree": 1, "disagree": 0, "too_close_to_tell": 1}, "on_each_pair's_order": {"agree": 1, "disagree": 0}}, "r²SCAN against r²SCAN+rVV10": {"on_each_member's_sign": {"agree": 2, "disagree": 0}, "on_each_pair's_order": {"agree": 1, "disagree": 0}, "mean_difference": -28.1, "mean_absolute_difference_as_percent_of_the_mean_size": 17.2, "mean_absolute_difference_in_changes_between_members_as_percent_of_their_mean_size": 20.0}, "PBEsol against r²SCAN+rVV10": {"on_each_member's_sign": {"agree": 2, "disagree": 0}, "on_each_pair's_order": {"agree": 1, "disagree": 0}, "mean_difference": -45.0, "mean_absolute_difference_as_percent_of_the_mean_size": 27.5, "mean_absolute_difference_in_changes_between_members_as_percent_of_their_mean_size": 18.9}, "LDA against r²SCAN+rVV10": {"on_each_member's_sign": {"agree": 1, "disagree": 0, "too_close_to_tell": 1}, "on_each_pair's_order": {"agree": 1, "disagree": 0}, "mean_difference": -55.4, "mean_absolute_difference_as_percent_of_the_mean_size": 33.9, "mean_absolute_difference_in_changes_between_members_as_percent_of_their_mean_size": 24.6}, "one-shot HSE06 against r²SCAN+rVV10": {"on_each_member's_sign": {"agree": 2, "disagree": 0}, "on_each_pair's_order": {"agree": 1, "disagree": 0}, "mean_difference": -27.1, "mean_absolute_difference_as_percent_of_the_mean_size": 17.9, "mean_absolute_difference_in_changes_between_members_as_percent_of_their_mean_size": 33.8}}}, {"quantity": "the energy of the change from the bare film, against free NH3 at 0 K, in eV for each (NH3 taken up)", "methods_and_checks": ["Single points, in VASP unless another code is named, on r²SCAN+rVV10 structures that the learned potential PET-MAD searched, at 0 K with static nuclei. One-shot HSE06 is HSE06's energy and levels on r²SCAN+rVV10's orbitals, without self-consistency. r²SCAN+rVV10's adsorption energies of water, with no vibrations, against 10 heats measured on oxides' powders: 39% off on average (our mark is 25%), and 10 are too large in size; the changes between them are 59% off (mark 50%), and 26 of 33 go the right way. This missed our marks. r²SCAN+rVV10's adsorption energies of water and ammonia, with no vibrations, against 6 from thermal desorption off single faces of TiO2 and MgO: 24% off on average (our mark is 25%), and 5 are too large in size; the changes between them are 40% off (mark 50%), and 6 of 6 go the right way. This met our marks. r²SCAN+rVV10's surface energies with water, against 7 measured on powders: 62% off on average (our mark is 25%), and 0 are too large in size; the changes between them are 92% off (mark 50%), and 13 of 17 go the right way. This missed our marks. A search with twice the effort, from another seed, found a lower form, by over 0.02 J/m², in 3 of 34 films with an ending or moved ions that keep their phase. The largest gain was 0.09 J/m², or 8% of their mean surface energy. The records give the forms so found, but a film with no such start may have missed as much."], "members": [{"member": "1 × (NH3 taken up) on each face", "r²SCAN+rVV10": -1.277, "r²SCAN": -1.115, "PBEsol": -1.113, "LDA": -1.426, "one-shot HSE06": -0.956}, {"member": "3 × (NH3 taken up) on each face", "r²SCAN+rVV10": -1.003, "r²SCAN": -0.833, "PBEsol": -0.839, "LDA": -1.195, "one-shot HSE06": -0.701}], "agreement": {"margin": 0.03, "all methods": {"on_each_member's_sign": {"agree": 2, "disagree": 0}, "on_each_pair's_order": {"agree": 1, "disagree": 0}}, "r²SCAN against r²SCAN+rVV10": {"on_each_member's_sign": {"agree": 2, "disagree": 0}, "on_each_pair's_order": {"agree": 1, "disagree": 0}, "mean_difference": 0.166, "mean_absolute_difference_as_percent_of_the_mean_size": 14.6, "mean_absolute_difference_in_changes_between_members_as_percent_of_their_mean_size": 2.9}, "PBEsol against r²SCAN+rVV10": {"on_each_member's_sign": {"agree": 2, "disagree": 0}, "on_each_pair's_order": {"agree": 1, "disagree": 0}, "mean_difference": 0.164, "mean_absolute_difference_as_percent_of_the_mean_size": 14.4, "mean_absolute_difference_in_changes_between_members_as_percent_of_their_mean_size": 0.0}, "LDA against r²SCAN+rVV10": {"on_each_member's_sign": {"agree": 2, "disagree": 0}, "on_each_pair's_order": {"agree": 1, "disagree": 0}, "mean_difference": -0.171, "mean_absolute_difference_as_percent_of_the_mean_size": 15.0, "mean_absolute_difference_in_changes_between_members_as_percent_of_their_mean_size": 15.7}, "one-shot HSE06 against r²SCAN+rVV10": {"on_each_member's_sign": {"agree": 2, "disagree": 0}, "on_each_pair's_order": {"agree": 1, "disagree": 0}, "mean_difference": 0.311, "mean_absolute_difference_as_percent_of_the_mean_size": 27.3, "mean_absolute_difference_in_changes_between_members_as_percent_of_their_mean_size": 6.9}}}, {"quantity": "the mean surface energy of its two faces, against free HF and H2O at 0 K, in J/m²", "methods_and_checks": ["Single points, in VASP unless another code is named, on r²SCAN+rVV10 structures that the learned potential PET-MAD searched, at 0 K with static nuclei. One-shot HSE06 is HSE06's energy and levels on r²SCAN+rVV10's orbitals, without self-consistency. It hasn't been checked against measurements. A search with twice the effort, from another seed, found a lower form, by over 0.02 J/m², in 3 of 34 films with an ending or moved ions that keep their phase. The largest gain was 0.09 J/m², or 8% of their mean surface energy. The records give the forms so found, but a film with no such start may have missed as much."], "members": [{"member": "1 × (O replaced by 2 F) on each face", "r²SCAN+rVV10": 0.446, "r²SCAN": 0.265, "PBEsol": 0.293, "LDA": 0.391, "one-shot HSE06": 0.262}, {"member": "2 × (O replaced by 2 F) on each face", "r²SCAN+rVV10": -0.169, "r²SCAN": -0.339, "PBEsol": -0.254, "LDA": -0.254, "one-shot HSE06": -0.311}, {"member": "4 × (O replaced by 2 F) on each face", "r²SCAN+rVV10": -1.172, "r²SCAN": -1.277, "PBEsol": -1.023, "LDA": -1.262, "one-shot HSE06": -1.037}], "agreement": {"margin": 0.02, "all methods": {"on_each_member's_sign": {"agree": 3, "disagree": 0}, "on_each_pair's_order": {"agree": 3, "disagree": 0}}, "r²SCAN against r²SCAN+rVV10": {"on_each_member's_sign": {"agree": 3, "disagree": 0}, "on_each_pair's_order": {"agree": 3, "disagree": 0}, "mean_difference": -0.152, "mean_absolute_difference_as_percent_of_the_mean_size": 25.5, "mean_absolute_difference_in_changes_between_members_as_percent_of_their_mean_size": 4.7}, "PBEsol against r²SCAN+rVV10": {"on_each_member's_sign": {"agree": 3, "disagree": 0}, "on_each_pair's_order": {"agree": 3, "disagree": 0}, "mean_difference": -0.0297, "mean_absolute_difference_as_percent_of_the_mean_size": 21.7, "mean_absolute_difference_in_changes_between_members_as_percent_of_their_mean_size": 18.7}, "LDA against r²SCAN+rVV10": {"on_each_member's_sign": {"agree": 3, "disagree": 0}, "on_each_pair's_order": {"agree": 3, "disagree": 0}, "mean_difference": -0.0767, "mean_absolute_difference_as_percent_of_the_mean_size": 12.9, "mean_absolute_difference_in_changes_between_members_as_percent_of_their_mean_size": 2.2}, "one-shot HSE06 against r²SCAN+rVV10": {"on_each_member's_sign": {"agree": 3, "disagree": 0}, "on_each_pair's_order": {"agree": 3, "disagree": 0}, "mean_difference": -0.0637, "mean_absolute_difference_as_percent_of_the_mean_size": 25.8, "mean_absolute_difference_in_changes_between_members_as_percent_of_their_mean_size": 19.7}}}, {"quantity": "the film's energy over the compound's usual crystal, against free HF and H2O at 0 K, in meV per cation", "methods_and_checks": ["Single points, in VASP unless another code is named, on r²SCAN+rVV10 structures that the learned potential PET-MAD searched, at 0 K with static nuclei. One-shot HSE06 is HSE06's energy and levels on r²SCAN+rVV10's orbitals, without self-consistency. It hasn't been checked against measurements. A search with twice the effort, from another seed, found a lower form, by over 0.02 J/m², in 3 of 34 films with an ending or moved ions that keep their phase. The largest gain was 0.09 J/m², or 8% of their mean surface energy. The records give the forms so found, but a film with no such start may have missed as much."], "members": [{"member": "1 × (O replaced by 2 F) on each face", "r²SCAN+rVV10": 123.5, "r²SCAN": 73.4, "PBEsol": 81.2, "LDA": 108.2, "one-shot HSE06": 72.5}, {"member": "2 × (O replaced by 2 F) on each face", "r²SCAN+rVV10": -46.9, "r²SCAN": -94.0, "PBEsol": -70.4, "LDA": -70.4, "one-shot HSE06": -86.2}, {"member": "4 × (O replaced by 2 F) on each face", "r²SCAN+rVV10": -324.7, "r²SCAN": -353.7, "PBEsol": -283.3, "LDA": -349.4, "one-shot HSE06": -287.3}], "agreement": {"margin": 3.0, "all methods": {"on_each_member's_sign": {"agree": 3, "disagree": 0}, "on_each_pair's_order": {"agree": 3, "disagree": 0}}, "r²SCAN against r²SCAN+rVV10": {"on_each_member's_sign": {"agree": 3, "disagree": 0}, "on_each_pair's_order": {"agree": 3, "disagree": 0}, "mean_difference": -42.1, "mean_absolute_difference_as_percent_of_the_mean_size": 25.5, "mean_absolute_difference_in_changes_between_members_as_percent_of_their_mean_size": 4.7}, "PBEsol against r²SCAN+rVV10": {"on_each_member's_sign": {"agree": 3, "disagree": 0}, "on_each_pair's_order": {"agree": 3, "disagree": 0}, "mean_difference": -8.13, "mean_absolute_difference_as_percent_of_the_mean_size": 21.7, "mean_absolute_difference_in_changes_between_members_as_percent_of_their_mean_size": 18.7}, "LDA against r²SCAN+rVV10": {"on_each_member's_sign": {"agree": 3, "disagree": 0}, "on_each_pair's_order": {"agree": 3, "disagree": 0}, "mean_difference": -21.2, "mean_absolute_difference_as_percent_of_the_mean_size": 12.8, "mean_absolute_difference_in_changes_between_members_as_percent_of_their_mean_size": 2.1}, "one-shot HSE06 against r²SCAN+rVV10": {"on_each_member's_sign": {"agree": 3, "disagree": 0}, "on_each_pair's_order": {"agree": 3, "disagree": 0}, "mean_difference": -17.6, "mean_absolute_difference_as_percent_of_the_mean_size": 25.8, "mean_absolute_difference_in_changes_between_members_as_percent_of_their_mean_size": 19.7}}}, {"quantity": "the energy of the change from the bare film, against free HF and H2O at 0 K, in eV for each (O replaced by 2 F)", "methods_and_checks": ["Single points, in VASP unless another code is named, on r²SCAN+rVV10 structures that the learned potential PET-MAD searched, at 0 K with static nuclei. One-shot HSE06 is HSE06's energy and levels on r²SCAN+rVV10's orbitals, without self-consistency. It hasn't been checked against measurements. A search with twice the effort, from another seed, found a lower form, by over 0.02 J/m², in 3 of 34 films with an ending or moved ions that keep their phase. The largest gain was 0.09 J/m², or 8% of their mean surface energy. The records give the forms so found, but a film with no such start may have missed as much."], "members": [{"member": "1 × (O replaced by 2 F) on each face", "r²SCAN+rVV10": -2.539, "r²SCAN": -2.424, "PBEsol": -2.185, "LDA": -2.501, "one-shot HSE06": -2.166}, {"member": "2 × (O replaced by 2 F) on each face", "r²SCAN+rVV10": -2.122, "r²SCAN": -2.049, "PBEsol": -1.85, "LDA": -2.144, "one-shot HSE06": -1.876}, {"member": "4 × (O replaced by 2 F) on each face", "r²SCAN+rVV10": -1.755, "r²SCAN": -1.674, "PBEsol": -1.458, "LDA": -1.769, "one-shot HSE06": -1.441}], "agreement": {"margin": 0.03, "all methods": {"on_each_member's_sign": {"agree": 3, "disagree": 0}, "on_each_pair's_order": {"agree": 3, "disagree": 0}}, "r²SCAN against r²SCAN+rVV10": {"on_each_member's_sign": {"agree": 3, "disagree": 0}, "on_each_pair's_order": {"agree": 3, "disagree": 0}, "mean_difference": 0.0897, "mean_absolute_difference_as_percent_of_the_mean_size": 4.2, "mean_absolute_difference_in_changes_between_members_as_percent_of_their_mean_size": 5.4}, "PBEsol against r²SCAN+rVV10": {"on_each_member's_sign": {"agree": 3, "disagree": 0}, "on_each_pair's_order": {"agree": 3, "disagree": 0}, "mean_difference": 0.308, "mean_absolute_difference_as_percent_of_the_mean_size": 14.4, "mean_absolute_difference_in_changes_between_members_as_percent_of_their_mean_size": 10.5}, "LDA against r²SCAN+rVV10": {"on_each_member's_sign": {"agree": 3, "disagree": 0}, "on_each_pair's_order": {"agree": 3, "disagree": 0}, "mean_difference": 0.000667, "mean_absolute_difference_as_percent_of_the_mean_size": 1.2, "mean_absolute_difference_in_changes_between_members_as_percent_of_their_mean_size": 7.7}, "one-shot HSE06 against r²SCAN+rVV10": {"on_each_member's_sign": {"agree": 3, "disagree": 0}, "on_each_pair's_order": {"agree": 3, "disagree": 0}, "mean_difference": 0.311, "mean_absolute_difference_as_percent_of_the_mean_size": 14.5, "mean_absolute_difference_in_changes_between_members_as_percent_of_their_mean_size": 16.2}}}, {"quantity": "the mean surface energy of its two faces, against free NH3 and H2O at 0 K, in J/m²", "methods_and_checks": ["Single points, in VASP unless another code is named, on r²SCAN+rVV10 structures that the learned potential PET-MAD searched, at 0 K with static nuclei. One-shot HSE06 is HSE06's energy and levels on r²SCAN+rVV10's orbitals, without self-consistency. It hasn't been checked against measurements. A search with twice the effort, from another seed, found a lower form, by over 0.02 J/m², in 3 of 34 films with an ending or moved ions that keep their phase. The largest gain was 0.09 J/m², or 8% of their mean surface energy. The records give the forms so found, but a film with no such start may have missed as much."], "members": [{"member": "2 × (O replaced by NH) on each face", "r²SCAN+rVV10": 2.083, "r²SCAN": 1.883, "PBEsol": 1.734, "LDA": 1.952, "one-shot HSE06": 1.727}, {"member": "4 × (O replaced by NH) on each face", "r²SCAN+rVV10": 2.997, "r²SCAN": 2.819, "PBEsol": 2.585, "LDA": 2.801, "one-shot HSE06": 2.604}, {"member": "1 × (3 O replaced by 2 N) on each face", "r²SCAN+rVV10": 3.325, "r²SCAN": 3.071, "PBEsol": 2.818, "LDA": 3.187, "one-shot HSE06": 2.826}], "agreement": {"margin": 0.02, "all methods": {"on_each_member's_sign": {"agree": 3, "disagree": 0}, "on_each_pair's_order": {"agree": 3, "disagree": 0}}, "r²SCAN against r²SCAN+rVV10": {"on_each_member's_sign": {"agree": 3, "disagree": 0}, "on_each_pair's_order": {"agree": 3, "disagree": 0}, "mean_difference": -0.211, "mean_absolute_difference_as_percent_of_the_mean_size": 7.5, "mean_absolute_difference_in_changes_between_members_as_percent_of_their_mean_size": 6.1}, "PBEsol against r²SCAN+rVV10": {"on_each_member's_sign": {"agree": 3, "disagree": 0}, "on_each_pair's_order": {"agree": 3, "disagree": 0}, "mean_difference": -0.423, "mean_absolute_difference_as_percent_of_the_mean_size": 15.1, "mean_absolute_difference_in_changes_between_members_as_percent_of_their_mean_size": 12.7}, "LDA against r²SCAN+rVV10": {"on_each_member's_sign": {"agree": 3, "disagree": 0}, "on_each_pair's_order": {"agree": 3, "disagree": 0}, "mean_difference": -0.155, "mean_absolute_difference_as_percent_of_the_mean_size": 5.5, "mean_absolute_difference_in_changes_between_members_as_percent_of_their_mean_size": 5.2}, "one-shot HSE06 against r²SCAN+rVV10": {"on_each_member's_sign": {"agree": 3, "disagree": 0}, "on_each_pair's_order": {"agree": 3, "disagree": 0}, "mean_difference": -0.416, "mean_absolute_difference_as_percent_of_the_mean_size": 14.8, "mean_absolute_difference_in_changes_between_members_as_percent_of_their_mean_size": 11.5}}}, {"quantity": "the film's energy over the compound's usual crystal, against free NH3 and H2O at 0 K, in meV per cation", "methods_and_checks": ["Single points, in VASP unless another code is named, on r²SCAN+rVV10 structures that the learned potential PET-MAD searched, at 0 K with static nuclei. One-shot HSE06 is HSE06's energy and levels on r²SCAN+rVV10's orbitals, without self-consistency. It hasn't been checked against measurements. A search with twice the effort, from another seed, found a lower form, by over 0.02 J/m², in 3 of 34 films with an ending or moved ions that keep their phase. The largest gain was 0.09 J/m², or 8% of their mean surface energy. The records give the forms so found, but a film with no such start may have missed as much."], "members": [{"member": "2 × (O replaced by NH) on each face", "r²SCAN+rVV10": 577.1, "r²SCAN": 521.7, "PBEsol": 480.3, "LDA": 540.6, "one-shot HSE06": 478.4}, {"member": "4 × (O replaced by NH) on each face", "r²SCAN+rVV10": 830.1, "r²SCAN": 781.0, "PBEsol": 716.1, "LDA": 775.8, "one-shot HSE06": 721.2}, {"member": "1 × (3 O replaced by 2 N) on each face", "r²SCAN+rVV10": 921.0, "r²SCAN": 850.8, "PBEsol": 780.7, "LDA": 882.9, "one-shot HSE06": 782.9}], "agreement": {"margin": 3.0, "all methods": {"on_each_member's_sign": {"agree": 3, "disagree": 0}, "on_each_pair's_order": {"agree": 3, "disagree": 0}}, "r²SCAN against r²SCAN+rVV10": {"on_each_member's_sign": {"agree": 3, "disagree": 0}, "on_each_pair's_order": {"agree": 3, "disagree": 0}, "mean_difference": -58.2, "mean_absolute_difference_as_percent_of_the_mean_size": 7.5, "mean_absolute_difference_in_changes_between_members_as_percent_of_their_mean_size": 6.1}, "PBEsol against r²SCAN+rVV10": {"on_each_member's_sign": {"agree": 3, "disagree": 0}, "on_each_pair's_order": {"agree": 3, "disagree": 0}, "mean_difference": -117.0, "mean_absolute_difference_as_percent_of_the_mean_size": 15.1, "mean_absolute_difference_in_changes_between_members_as_percent_of_their_mean_size": 12.6}, "LDA against r²SCAN+rVV10": {"on_each_member's_sign": {"agree": 3, "disagree": 0}, "on_each_pair's_order": {"agree": 3, "disagree": 0}, "mean_difference": -43.0, "mean_absolute_difference_as_percent_of_the_mean_size": 5.5, "mean_absolute_difference_in_changes_between_members_as_percent_of_their_mean_size": 5.2}, "one-shot HSE06 against r²SCAN+rVV10": {"on_each_member's_sign": {"agree": 3, "disagree": 0}, "on_each_pair's_order": {"agree": 3, "disagree": 0}, "mean_difference": -115.0, "mean_absolute_difference_as_percent_of_the_mean_size": 14.8, "mean_absolute_difference_in_changes_between_members_as_percent_of_their_mean_size": 11.5}}}, {"quantity": "the energy of the change from the bare film, against free NH3 and H2O at 0 K, in eV for each (O replaced by NH)", "methods_and_checks": ["Single points, in VASP unless another code is named, on r²SCAN+rVV10 structures that the learned potential PET-MAD searched, at 0 K with static nuclei. One-shot HSE06 is HSE06's energy and levels on r²SCAN+rVV10's orbitals, without self-consistency. It hasn't been checked against measurements. A search with twice the effort, from another seed, found a lower form, by over 0.02 J/m², in 3 of 34 films with an ending or moved ions that keep their phase. The largest gain was 0.09 J/m², or 8% of their mean surface energy. The records give the forms so found, but a film with no such start may have missed as much."], "members": [{"member": "2 × (O replaced by NH) on each face", "r²SCAN+rVV10": 0.998, "r²SCAN": 1.03, "PBEsol": 0.903, "LDA": 0.911, "one-shot HSE06": 0.947}, {"member": "4 × (O replaced by NH) on each face", "r²SCAN+rVV10": 1.132, "r²SCAN": 1.163, "PBEsol": 1.041, "LDA": 1.044, "one-shot HSE06": 1.08}], "agreement": {"margin": 0.03, "all methods": {"on_each_member's_sign": {"agree": 2, "disagree": 0}, "on_each_pair's_order": {"agree": 1, "disagree": 0}}, "r²SCAN against r²SCAN+rVV10": {"on_each_member's_sign": {"agree": 2, "disagree": 0}, "on_each_pair's_order": {"agree": 1, "disagree": 0}, "mean_difference": 0.0315, "mean_absolute_difference_as_percent_of_the_mean_size": 3.0, "mean_absolute_difference_in_changes_between_members_as_percent_of_their_mean_size": 0.7}, "PBEsol against r²SCAN+rVV10": {"on_each_member's_sign": {"agree": 2, "disagree": 0}, "on_each_pair's_order": {"agree": 1, "disagree": 0}, "mean_difference": -0.093, "mean_absolute_difference_as_percent_of_the_mean_size": 8.7, "mean_absolute_difference_in_changes_between_members_as_percent_of_their_mean_size": 3.0}, "LDA against r²SCAN+rVV10": {"on_each_member's_sign": {"agree": 2, "disagree": 0}, "on_each_pair's_order": {"agree": 1, "disagree": 0}, "mean_difference": -0.0875, "mean_absolute_difference_as_percent_of_the_mean_size": 8.2, "mean_absolute_difference_in_changes_between_members_as_percent_of_their_mean_size": 0.7}, "one-shot HSE06 against r²SCAN+rVV10": {"on_each_member's_sign": {"agree": 2, "disagree": 0}, "on_each_pair's_order": {"agree": 1, "disagree": 0}, "mean_difference": -0.0515, "mean_absolute_difference_as_percent_of_the_mean_size": 4.8, "mean_absolute_difference_in_changes_between_members_as_percent_of_their_mean_size": 0.7}}}, {"quantity": "the mean surface energy of its two faces, against free O2 at 0 K, in J/m²", "methods_and_checks": ["Single points, in VASP unless another code is named, on r²SCAN+rVV10 structures that the learned potential PET-MAD searched, at 0 K with static nuclei. One-shot HSE06 is HSE06's energy and levels on r²SCAN+rVV10's orbitals, without self-consistency. It hasn't been checked against measurements. A search with twice the effort, from another seed, found a lower form, by over 0.02 J/m², in 3 of 34 films with an ending or moved ions that keep their phase. The largest gain was 0.09 J/m², or 8% of their mean surface energy. The records give the forms so found, but a film with no such start may have missed as much."], "members": [{"member": "1 × (O added as a peroxide) on each face", "r²SCAN+rVV10": 1.411, "r²SCAN": 1.223, "PBEsol": 1.103, "LDA": 1.203, "one-shot HSE06": 1.159}, {"member": "4 × (O added as a peroxide) on each face", "note": "A triplet of the film was tried, and didn't converge.", "r²SCAN+rVV10": 2.147, "r²SCAN": 2.086, "PBEsol": 1.753, "LDA": 1.52, "one-shot HSE06": 2.175}], "agreement": {"margin": 0.02, "all methods": {"on_each_member's_sign": {"agree": 2, "disagree": 0}, "on_each_pair's_order": {"agree": 1, "disagree": 0}}, "r²SCAN against r²SCAN+rVV10": {"on_each_member's_sign": {"agree": 2, "disagree": 0}, "on_each_pair's_order": {"agree": 1, "disagree": 0}, "mean_difference": -0.124, "mean_absolute_difference_as_percent_of_the_mean_size": 7.0, "mean_absolute_difference_in_changes_between_members_as_percent_of_their_mean_size": 17.3}, "PBEsol against r²SCAN+rVV10": {"on_each_member's_sign": {"agree": 2, "disagree": 0}, "on_each_pair's_order": {"agree": 1, "disagree": 0}, "mean_difference": -0.351, "mean_absolute_difference_as_percent_of_the_mean_size": 19.7, "mean_absolute_difference_in_changes_between_members_as_percent_of_their_mean_size": 11.7}, "LDA against r²SCAN+rVV10": {"on_each_member's_sign": {"agree": 2, "disagree": 0}, "on_each_pair's_order": {"agree": 1, "disagree": 0}, "mean_difference": -0.417, "mean_absolute_difference_as_percent_of_the_mean_size": 23.5, "mean_absolute_difference_in_changes_between_members_as_percent_of_their_mean_size": 56.9}, "one-shot HSE06 against r²SCAN+rVV10": {"on_each_member's_sign": {"agree": 2, "disagree": 0}, "on_each_pair's_order": {"agree": 1, "disagree": 0}, "mean_difference": -0.112, "mean_absolute_difference_as_percent_of_the_mean_size": 7.9, "mean_absolute_difference_in_changes_between_members_as_percent_of_their_mean_size": 38.0}}}, {"quantity": "the film's energy over the compound's usual crystal, against free O2 at 0 K, in meV per cation", "methods_and_checks": ["Single points, in VASP unless another code is named, on r²SCAN+rVV10 structures that the learned potential PET-MAD searched, at 0 K with static nuclei. One-shot HSE06 is HSE06's energy and levels on r²SCAN+rVV10's orbitals, without self-consistency. It hasn't been checked against measurements. A search with twice the effort, from another seed, found a lower form, by over 0.02 J/m², in 3 of 34 films with an ending or moved ions that keep their phase. The largest gain was 0.09 J/m², or 8% of their mean surface energy. The records give the forms so found, but a film with no such start may have missed as much."], "members": [{"member": "1 × (O added as a peroxide) on each face", "r²SCAN+rVV10": 390.9, "r²SCAN": 338.8, "PBEsol": 305.6, "LDA": 333.3, "one-shot HSE06": 321.0}, {"member": "4 × (O added as a peroxide) on each face", "note": "A triplet of the film was tried, and didn't converge.", "r²SCAN+rVV10": 594.7, "r²SCAN": 577.8, "PBEsol": 485.6, "LDA": 421.2, "one-shot HSE06": 602.6}], "agreement": {"margin": 3.0, "all methods": {"on_each_member's_sign": {"agree": 2, "disagree": 0}, "on_each_pair's_order": {"agree": 1, "disagree": 0}}, "r²SCAN against r²SCAN+rVV10": {"on_each_member's_sign": {"agree": 2, "disagree": 0}, "on_each_pair's_order": {"agree": 1, "disagree": 0}, "mean_difference": -34.5, "mean_absolute_difference_as_percent_of_the_mean_size": 7.0, "mean_absolute_difference_in_changes_between_members_as_percent_of_their_mean_size": 17.3}, "PBEsol against r²SCAN+rVV10": {"on_each_member's_sign": {"agree": 2, "disagree": 0}, "on_each_pair's_order": {"agree": 1, "disagree": 0}, "mean_difference": -97.2, "mean_absolute_difference_as_percent_of_the_mean_size": 19.7, "mean_absolute_difference_in_changes_between_members_as_percent_of_their_mean_size": 11.7}, "LDA against r²SCAN+rVV10": {"on_each_member's_sign": {"agree": 2, "disagree": 0}, "on_each_pair's_order": {"agree": 1, "disagree": 0}, "mean_difference": -116.0, "mean_absolute_difference_as_percent_of_the_mean_size": 23.4, "mean_absolute_difference_in_changes_between_members_as_percent_of_their_mean_size": 56.9}, "one-shot HSE06 against r²SCAN+rVV10": {"on_each_member's_sign": {"agree": 2, "disagree": 0}, "on_each_pair's_order": {"agree": 1, "disagree": 0}, "mean_difference": -31.0, "mean_absolute_difference_as_percent_of_the_mean_size": 7.9, "mean_absolute_difference_in_changes_between_members_as_percent_of_their_mean_size": 38.2}}}, {"quantity": "the energy of the change from the bare film, against free O2 at 0 K, in eV for each (O added as a peroxide)", "methods_and_checks": ["Single points, in VASP unless another code is named, on r²SCAN+rVV10 structures that the learned potential PET-MAD searched, at 0 K with static nuclei. One-shot HSE06 is HSE06's energy and levels on r²SCAN+rVV10's orbitals, without self-consistency. It hasn't been checked against measurements. A search with twice the effort, from another seed, found a lower form, by over 0.02 J/m², in 3 of 34 films with an ending or moved ions that keep their phase. The largest gain was 0.09 J/m², or 8% of their mean surface energy. The records give the forms so found, but a film with no such start may have missed as much."], "members": [{"member": "1 × (O added as a peroxide) on each face", "r²SCAN+rVV10": 0.135, "r²SCAN": 0.23, "PBEsol": 0.059, "LDA": -0.25, "one-shot HSE06": 0.32}, {"member": "4 × (O added as a peroxide) on each face", "note": "A triplet of the film was tried, and didn't converge.", "r²SCAN+rVV10": 0.543, "r²SCAN": 0.655, "PBEsol": 0.465, "LDA": 0.157, "one-shot HSE06": 0.784}], "agreement": {"margin": 0.03, "all methods": {"on_each_member's_sign": {"agree": 1, "disagree": 1}, "on_each_pair's_order": {"agree": 1, "disagree": 0}}, "r²SCAN against r²SCAN+rVV10": {"on_each_member's_sign": {"agree": 2, "disagree": 0}, "on_each_pair's_order": {"agree": 1, "disagree": 0}, "mean_difference": 0.103, "mean_absolute_difference_as_percent_of_the_mean_size": 30.5, "mean_absolute_difference_in_changes_between_members_as_percent_of_their_mean_size": 4.2}, "PBEsol against r²SCAN+rVV10": {"on_each_member's_sign": {"agree": 2, "disagree": 0}, "on_each_pair's_order": {"agree": 1, "disagree": 0}, "mean_difference": -0.077, "mean_absolute_difference_as_percent_of_the_mean_size": 22.7, "mean_absolute_difference_in_changes_between_members_as_percent_of_their_mean_size": 0.5}, "LDA against r²SCAN+rVV10": {"on_each_member's_sign": {"agree": 1, "disagree": 1}, "on_each_pair's_order": {"agree": 1, "disagree": 0}, "mean_difference": -0.386, "mean_absolute_difference_as_percent_of_the_mean_size": 113.7, "mean_absolute_difference_in_changes_between_members_as_percent_of_their_mean_size": 0.2}, "one-shot HSE06 against r²SCAN+rVV10": {"on_each_member's_sign": {"agree": 2, "disagree": 0}, "on_each_pair's_order": {"agree": 1, "disagree": 0}, "mean_difference": 0.213, "mean_absolute_difference_as_percent_of_the_mean_size": 62.8, "mean_absolute_difference_in_changes_between_members_as_percent_of_their_mean_size": 13.7}}}]}